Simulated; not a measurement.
{"formula": "C2H14Cl2CuN10O14", "space_group": "P-1", "property": "relaxed structure and formation energy", "method": {"name": "r²SCAN+rVV10", "program": "dft", "known_error": "On molecular and organic crystals with hydrogen in our tests, none with a Hubbard U, it put 14 formation energies 0.1 eV per atom below their measured enthalpies, and made volumes 5% too small, on average. Its competing phases and elements may have used any of our builds. Put on one zero, their energies agreed within 0.13 meV per atom in nine of ten, but about one magnetic run in fifty ended in another state."}, "notes": ["The hull is built from a list of measured and predicted phases of these elements, in the same method. Most of those were relaxed by a learned potential and then loosely by DFT, which in a few left the potential's cell as it was.", "In our tests the cohesive energies of 22 transition metals missed by 0.4 eV per atom on average, and a compound carries its elements' errors in proportion.", "The formation energy leaves out zero-point energy, which matters with so much hydrogen, and in our tests those of compounds rich in N–H bonds lay 0.06 to 0.19 eV per atom below their measured enthalpies.", "The cohesive energy is relative to free atoms, and not to free molecules.", "An organic compound can lie far above the hull and still keep, since its bonds change only over high barriers.", "The groups are judged by their atoms' distances, and leave out bonds to metals.", "A label such as N1 counts that element's sites, in the structure's order.", "The formation energy is relative to fcc Cu, graphite, N₂ molecules, H₂ molecules, Cl₂ molecules and O₂ molecules.", "Our list of phases has no other structure of this formula, so none was compared.", "r²SCAN binds monovalent Cu in oxides too weakly against divalent Cu and the metal, by about 0.1 eV for each Cu atom in our test against measurement. So it makes Cu₂O unstable against CuO and Cu, though the real one is stable.", "Without a U, the gap in r²SCAN+rVV10 of a compound with moments on an open d shell can be several times too narrow.", "r²SCAN+rVV10 can choose the wrong magnetic order, or give one to a crystal that really has none."], "caution": "Some of these results are doubtful; see the notes after them.", "values": {"formation_energy_eV_per_atom": -0.323, "energy_above_hull_meV_per_atom": 492, "cohesive_energy_eV_per_atom": 3.64, "band_gap_eV": 1.92, "gap_is_direct": false, "least_direct_gap_eV": 2.04, "density_g_per_cm3": 2.21, "volume_Å3_per_atom": 9.38, "magnetic_order": "ferromagnetic", "kind_of_order_is_decided_in_this_method": false, "net_moment_μB_per_formula_unit": 1.0, "covalent_groups_of_non_metals_per_formula_unit": {"CH5N5O2": 2, "H2O": 2, "ClO4": 2}, "dimensions_of_bonding": 0, "is_polar": false, "nearest_neighbours_Å": {"H–O": 0.97, "N–H": 1.01, "N–O": 1.23, "C–N": 1.32, "N–N": 1.35, "Cl–O": 1.44, "Cu–N": 1.98}, "neighbours": {"Cu": "4 N (2 at 1.98 and 2 at 2.04 Å) and 2 O at 2.42 Å [CuN₄O₂ octahedron, uneven bonds, angles 80 to 100°]", "C": "3 N (1 at 1.32, 1 at 1.33 and 1 at 1.37 Å)", "N1": "2 H at 1.01 Å (119° apart) and 1 C at 1.32 Å", "N2": "1 N at 1.35 Å, 1 C at 1.37 Å (N–N–C 120°) and 1 Cu at 2.04 Å", "N3": "1 H at 1.04 Å, 1 C at 1.33 Å and 1 N at 1.40 Å (C–N–N 119°)", "N4": "2 H at 1.02 Å (107° apart), 1 N at 1.40 Å and 1 Cu at 1.98 Å (N–N–Cu 112°)", "N5": "2 O at 1.23 and 1.24 Å and 1 N at 1.35 Å", "H1, H2 and H3": "1 N at 1.01 to 1.02 Å, facing 1 O at 1.91 to 1.99 Å (N–H···O 121 to 150°)", "H4": "1 N at 1.04 Å, facing 1 O at 1.67 Å (N–H···O 172°)", "H5": "1 N at 1.02 Å, facing 1 O at 2.05 Å (N–H···O 142°)", "H6 and H7": "1 O at 0.97 Å, facing 1 O at 1.83 to 1.97 Å (O–H···O 164 to 173°)", "Cl": "4 O (1 at 1.44, 2 at 1.45 and 1 at 1.46 Å)", "O1, O4 and O7": "1 Cl at 1.44 to 1.45 Å", "O2": "1 Cl at 1.46 Å and 1 Cu at 2.42 Å (Cl–O–Cu 121°)", "O3 and O5": "1 N at 1.23 to 1.24 Å", "O6": "2 H at 0.97 Å (106° apart)"}, "lowest_mixture_of_other_formulas": [{"formula": "(H3O)NO3·2H2O", "space_group": "P2_12_12_1", "share_of_atoms": 0.391, "formation_energy_eV_per_atom": -0.889, "structure_is_from": "the Materials Project"}, {"formula": "CuCl2·2H2O", "space_group": "Pmna", "share_of_atoms": 0.209, "formation_energy_eV_per_atom": -0.98, "structure_is_from": "the Materials Project"}, {"formula": "N2", "space_group": "P4_2/mnm", "share_of_atoms": 0.205, "formation_energy_eV_per_atom": -0.047, "structure_is_from": "the Materials Project"}, {"formula": "CO2", "space_group": "Pa-3", "share_of_atoms": 0.14, "formation_energy_eV_per_atom": -1.384, "structure_is_from": "the Materials Project"}, {"formula": "H2O", "space_group": "R-3", "share_of_atoms": 0.056, "formation_energy_eV_per_atom": -1.067, "structure_is_from": "the Materials Project"}], "energy_above_that_mixture_meV_per_atom": 492}, "structure": {"cell": {"a": 7.426, "b": 7.713, "c": 7.786, "alpha": 71.86, "beta": 74.32, "gamma": 77.26}, "sites": [["Cu", "1a", 0, 0, 0], ["C", "2i", 0.0105, 0.3822, 0.7998], ["N", "2i", 0.0093, 0.4359, 0.2552], ["N", "2i", 0.104, 0.7249, 0.0569], ["N", "2i", 0.1592, 0.2876, 0.7123], ["N", "2i", 0.1919, 0.0947, 0.7774], ["N", "2i", 0.2565, 0.6434, 0.9536], ["H", "2i", 0.0802, 0.6281, 0.6307], ["H", "2i", 0.1292, 0.3612, 0.2018], ["H", "2i", 0.2001, 0.0401, 0.6711], ["H", "2i", 0.2489, 0.3521, 0.5921], ["H", "2i", 0.3217, 0.0587, 0.8108], ["H", "2i", 0.4127, 0.5757, 0.3407], ["H", "2i", 0.4606, 0.3794, 0.3119], ["Cl", "2i", 0.2724, 0.9522, 0.3054], ["O", "2i", 0.1319, 0.8373, 0.4229], ["O", "2i", 0.1912, 0.0874, 0.1582], ["O", "2i", 0.3019, 0.475, 0.9864], ["O", "2i", 0.3292, 0.0472, 0.4102], ["O", "2i", 0.347, 0.7511, 0.8223], ["O", "2i", 0.3704, 0.4562, 0.3848], ["O", "2i", 0.4357, 0.8376, 0.224]], "relaxed_in": "r²SCAN+rVV10", "before_relaxation": {"source": "a measured one from the Crystallography Open Database", "space_group": "P-1", "cell": {"a": 7.593, "b": 7.755, "c": 7.862, "alpha": 72.09, "beta": 74.1, "gamma": 77.21}, "sites": [["Cu", "1a", 0, 0, 0], ["C", "2i", 0.0134, 0.3777, 0.7957], ["N", "2i", 0.0089, 0.4432, 0.2663], ["N", "2i", 0.0963, 0.727, 0.0595], ["N", "2i", 0.1593, 0.2822, 0.7114], ["N", "2i", 0.1918, 0.0902, 0.7799], ["N", "2i", 0.2478, 0.6423, 0.959], ["H", "2i", 0.057, 0.609, 0.644], ["H", "2i", 0.104, 0.377, 0.224], ["H", "2i", 0.191, 0.053, 0.693], ["H", "2i", 0.23, 0.335, 0.618], ["H", "2i", 0.296, 0.06, 0.82], ["H", "2i", 0.395, 0.538, 0.357], ["H", "2i", 0.451, 0.399, 0.331], ["Cl", "2i", 0.2725, 0.955, 0.307], ["O", "2i", 0.1454, 0.8354, 0.4297], ["O", "2i", 0.1813, 0.0801, 0.169], ["O", "2i", 0.2898, 0.4748, 0.9937], ["O", "2i", 0.3259, 0.0584, 0.4018], ["O", "2i", 0.3382, 0.7451, 0.8302], ["O", "2i", 0.3789, 0.4526, 0.3942], ["O", "2i", 0.4319, 0.8485, 0.2216]]}}, "measured": ["Measured at 173 K: a = 7.593 Å, b = 7.755 Å, c = 7.862 Å, α = 72.09°, β = 74.10° and γ = 77.21° (Inorganic Chemistry, 2013; COD 4336849). The relaxed volume is 3.7% smaller. In the measured cell, the relaxed fractional coordinates put every atom but H within 0.13 Å of its measured place, and every H within 0.33 Å. A measured place of H is often rough, above all where it was found with X-rays, which hardly see H and put it too near the atom that it is bonded to."], "notes_on_the_results": {"notes": ["DFT reaches this structure both by itself and after a learned potential has taken the relaxation's first steps. No distortion of lower symmetry was looked for, except any that an order of spins or orbitals brings, so the crystal may be unstable against one.", "The strongest bonds, judged by their lengths, form separate CuC₂N₁₀H₁₀Cl₂O₁₂ and H₂O groups, and the shortest contact between those is H–O at 1.67 Å. Between atoms other than H it is N–O at 2.71 Å.", "The magnetic order is undecided, since the lowest states are too close to rank with confidence. The spins lie 7.4 Å or more apart and hardly couple, so they would be paramagnetic at all but the lowest temperatures.", "The band gap runs from the top of the valence bands at the zone-boundary point k = (0.5, 0.5, 0) in the majority spin to the bottom of the conduction bands at the zone-boundary point k = (0, 0, 0.5) in the other. The least direct gap within one spin lies at the zone-boundary point k = (0.5, 0.5, 0). Here k is in the reciprocal axes of the conventional cell."]}, "run_times": {"relaxation_and_ground_state": ["The learned potential PET-MAD, first guess at the structure, which DFT may not use (43 atoms): 23 s on 4 vCPUs (AMD EPYC).", "r²SCAN+rVV10 single point, 17 runs: from 7 s to 32 s (both of those: 43 atoms, 3×3×3 k-mesh, spin-polarised) on 16 vCPUs, summing to 4.1 min.", "r²SCAN+rVV10 relaxation, 5 runs (spin-polarised): from 36 s (43 atoms, 96 k-points, 2 steps) to 1.8 min (86 atoms, 48 k-points, 2 steps) on 16 vCPUs (Intel Xeon), summing to 5.5 min.", "r²SCAN+rVV10 single point with band energies, 2 runs (43 atoms, 96 k-points, spin-polarised): 1.8 min (bands at 67 k-points) and 3.0 min (bands at 124 k-points) on 16 vCPUs (Intel Xeon).", "Together these used 3.8 vCPU-hours."]}}